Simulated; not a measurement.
{"material": "amorphous SiO₂/largely crystalline HfO₂ with an oxide layer of 75% Ba and 25% Ge", "family": "dipole layers between amorphous silica and largely crystalline hafnia", "design": {"dopant": "Ba", "codopant": "Ge", "share": 25}, "added_cations_1e14_per_cm2": {"Ba": 5.44, "Ge": 1.81}, "method": "Learned potentials made this structure. NEP89 quenched the two films, and PET-MAD relaxed them, and then, with every mass set to 25 u, melted the middle of the stack at 5000 K, held it at 3200 K for 4.5 ps, cooled it to 1400 K in 9 ps and then to 100 K, and relaxed it. r²SCAN at 500 eV (PAW, Γ point, dipole correction) then relaxed it for up to 12 steps, towards 0.12 eV/Å. Atoms tagged 0 stayed where the potentials put them, and those tagged 2 moved as one body. The undoped stacks' and crystalline oxides' values were calculated beforehand in the DFT code, with the same PAW files. A threshold shift is the vacuum step of a blank, which is the same stack with a layer of HfO₂, less this stack's.", "check_against_measurements": "This method missed its check: for six elements, differences between mean shifts were 0.32 V off, where 0.25 was allowed and predicting no change gives 0.44. That supports a large change's direction, and not its size. The other quantities are unchecked. No measured shift was compared for Ba. No measured shift was compared for Ge.", "limits": "There is no silicon channel, gate metal or fixed charge, and the layer was put at the interface by hand. The potentials have no explicit long-range electrostatics. PET-MAD's energies favour large dipoles more than r²SCAN's do, so it probably exaggerates differences between layers. The slab's free faces can set its gap. The melt's height is fixed by an assumed volume for each oxide, which the added thickness mostly repeats.", "note": "This is one small glass. Its step scatters from glass to glass by 0.6 to 1.2 V, depending on the layer, so only the mean of many is a prediction. A state's shares are as the DFT code divides it among the atoms, and another division would give other shares.", "zero_of_the_shifts": "The blank only adds HfO₂ to HfO₂, which should shift nothing, yet its vacuum step lies 0.26 ± 0.05 V from that of the stack with no layer, for an unknown cause. So the zero of these shifts is unsure by about that much, and those from the blank were mostly more negative than the measured ones.", "threshold_shift_of_all_cells_V": {"mean": -1.152, "standard_error": 0.093, "cells": 126, "mean_from_the_stack_with_no_layer": -0.889}, "r2SCAN": {"vacuum_step_hafnia_less_silica_eV": -2.325, "slab_gap_eV": 2.685, "highest_filled_state_shares": {"O": 0.93, "Si": 0.04, "Hf": 0.0, "Ge": 0.0, "Ba": 0.03}, "lowest_empty_state_shares": {"O": 0.42, "Si": 0.0, "Hf": 0.56, "Ge": 0.01, "Ba": 0.0}, "threshold_shift_V": 1.271, "largest_force_left_eV_per_angstrom": 0.115, "dopants": {"Ba": {"effective_coordination_number": 4.76, "oxygen_bond_angstrom": 2.645, "share_of_its_oxygens_on_Si": 0.65, "share_of_its_oxygens_on_Hf": 0.35}, "Ge": {"effective_coordination_number": 3.92, "oxygen_bond_angstrom": 1.769, "share_of_its_oxygens_on_Si": 0.12, "share_of_its_oxygens_on_Hf": 0.62}}, "Si_O_Si_bridges": 43, "oxygens_on_one_Si": 10, "O_O_bonds": 0}, "structure_from_the_learned_potentials": {"cell_angstrom": [10.5, 10.5, 30.0], "elements": "O Si O O O Si Si Si Si O O Si O O Si O O Si O O O Si O O O O O Si Si Si O O O O O Si O Si O Si O O O Si Si O O O Si Si O O Si O Si O O O O O O Si O O Si O O O O O O Si Hf O O Hf O Hf O Hf O O Hf O Hf O O O O O Hf Hf Hf O O Hf O O O Hf O Hf O Hf O O O O Hf Hf Hf Hf O Hf O O O Hf O O O O O Hf O Hf O O O O Hf O O O O Hf O O O O O Hf O O Ge Ba Ba Ba O Ba Ba O O O O O O Ba O Ge O O", "tags": "000101101000011110101101111000110100010111000001100111101000011001010111222211211122221111112221221122221111221112222112212122111112211121222211111111111111111111", "positions_angstrom": [[9.705, 2.914, 5.464], [5.353, 4.503, 6.875], [2.316, 9.972, 5.988], [6.255, 3.703, 10.768], [0.91, 6.389, 7.804], [9.692, 8.044, 13.505], [3.087, 1.08, 14.316], [0.956, 6.766, 6.205], [1.508, 7.254, 11.866], [6.154, 0.969, 8.07], [7.594, 1.298, 5.902], [10.492, 2.656, 8.614], [0.578, 3.699, 7.519], [7.805, 8.785, 10.396], [4.982, 2.638, 11.132], [1.465, 7.252, 10.235], [2.082, 10.116, 10.304], [9.18, 1.547, 6.24], [5.272, 10.006, 10.166], [6.654, 5.392, 6.495], [0.805, 1.049, 11.92], [1.933, 10.324, 11.885], [1.204, 1.643, 8.992], [8.786, 0.656, 14.345], [9.632, 9.126, 12.286], [5.379, 1.666, 12.279], [1.313, 3.689, 11.98], [7.882, 5.614, 7.501], [3.874, 9.891, 6.525], [2.011, 6.292, 8.99], [0.277, 6.897, 12.905], [6.474, 6.309, 10.198], [5.508, 2.968, 6.358], [1.928, 8.753, 12.391], [10.183, 0.298, 5.891], [0.75, 9.684, 6.454], [4.953, 0.424, 5.822], [7.898, 7.212, 9.826], [9.308, 1.839, 7.839], [2.538, 4.576, 11.323], [9.879, 10.444, 10.036], [3.879, 3.789, 11.572], [0.666, 5.363, 5.382], [6.073, 1.426, 6.504], [3.725, 6.947, 6.687], [9.153, 5.271, 6.656], [5.13, 4.514, 8.496], [2.236, 4.864, 9.745], [0.234, 2.537, 11.575], [10.303, 4.247, 6.197], [4.221, 5.457, 6.23], [10.062, 3.037, 10.157], [0.864, 0.098, 9.366], [8.047, 0.622, 11.86], [6.314, 4.781, 9.576], [3.804, 10.355, 8.089], [9.562, 2.691, 12.683], [2.442, 7.147, 5.751], [4.506, 8.368, 6.45], [0.769, 9.697, 8.087], [0.193, 8.203, 5.988], [8.823, 9.864, 11.102], [4.33, 0.227, 14.946], [7.91, 7.113, 8.151], [4.909, 0.551, 9.039], [1.577, 0.784, 14.881], [7.689, 4.542, 8.722], [4.429, 1.973, 9.744], [3.37, 6.848, 8.284], [3.089, 0.465, 12.78], [9.052, 6.465, 10.581], [8.31, 1.669, 13.172], [0.96, 6.463, 24.18], [0.952, 2.461, 22.611], [0.96, 4.986, 22.796], [4.458, 1.209, 24.192], [9.746, 3.656, 21.022], [2.758, 9.841, 19.055], [2.71, 5.312, 24.612], [0.785, 2.406, 20.428], [4.401, 6.084, 18.861], [9.436, 1.156, 20.267], [6.208, 3.872, 23.086], [6.21, 0.061, 24.618], [0.956, 1.206, 24.191], [7.956, 10.239, 22.797], [2.946, 9.605, 17.064], [6.162, 6.392, 20.762], [0.779, 3.384, 18.681], [2.482, 5.078, 16.973], [6.159, 5.096, 18.892], [4.628, 2.473, 20.421], [7.958, 6.462, 24.182], [4.455, 7.71, 22.604], [0.958, 10.241, 22.79], [7.737, 7.673, 20.428], [2.707, 2.503, 24.566], [7.953, 2.462, 22.606], [1.044, 8.643, 18.946], [9.912, 9.96, 19.247], [6.211, 7.752, 24.56], [7.957, 1.21, 24.19], [4.459, 10.237, 22.803], [2.708, 3.87, 23.09], [4.526, 3.547, 18.804], [1.253, 0.641, 19.549], [4.083, 0.713, 19.7], [10.087, 2.23, 16.452], [6.208, 9.124, 23.087], [9.707, 9.127, 23.076], [6.0, 10.156, 19.217], [2.666, 4.871, 18.857], [7.881, 9.303, 19.098], [4.459, 6.457, 24.187], [2.702, 7.755, 24.557], [9.7, 2.506, 24.568], [7.954, 7.712, 22.597], [1.157, 7.34, 20.516], [2.707, 8.802, 20.911], [9.709, 5.317, 24.61], [4.457, 4.986, 22.797], [6.485, 1.349, 20.139], [9.708, 7.757, 24.547], [4.444, 7.349, 20.515], [4.455, 2.458, 22.607], [2.707, 9.123, 23.082], [2.796, 6.183, 20.797], [2.656, 3.29, 20.758], [9.728, 8.476, 20.814], [7.811, 6.439, 18.901], [10.267, 0.337, 15.583], [9.709, 0.062, 24.608], [6.208, 5.31, 24.61], [0.947, 6.014, 19.105], [4.54, 8.725, 19.001], [8.055, 2.637, 20.431], [2.704, 0.06, 24.611], [6.151, 8.946, 20.978], [7.958, 4.989, 22.794], [0.96, 7.711, 22.593], [6.205, 2.503, 24.561], [9.706, 3.874, 23.091], [6.296, 3.749, 20.844], [9.869, 9.96, 17.303], [9.825, 3.605, 17.567], [7.505, 7.143, 16.321], [5.75, 2.734, 15.769], [5.601, 9.709, 12.456], [9.914, 5.028, 16.596], [1.052, 7.22, 16.743], [8.142, 5.066, 12.408], [2.531, 5.989, 12.169], [8.334, 7.264, 13.815], [7.315, 2.753, 13.749], [5.298, 8.216, 15.72], [8.347, 3.352, 18.572], [10.295, 8.783, 14.834], [1.344, 3.9, 14.96], [3.413, 2.613, 14.566], [4.567, 9.619, 16.316], [6.365, 4.946, 17.003], [5.695, 0.118, 17.292]]}, "structure_after_r2SCAN": {"cell_angstrom": [10.5, 10.5, 30.0], "elements": "O Si O O O Si Si Si Si O O Si O O Si O O Si O O O Si O O O O O Si Si Si O O O O O Si O Si O Si O O O Si Si O O O Si Si O O Si O Si O O O O O O Si O O Si O O O O O O Si Hf O O Hf O Hf O Hf O O Hf O Hf O O O O O Hf Hf Hf O O Hf O O O Hf O Hf O Hf O O O O Hf Hf Hf Hf O Hf O O O Hf O O O O O Hf O Hf O O O O Hf O O O O Hf O O O O O Hf O O Ge Ba Ba Ba O Ba Ba O O O O O O Ba O Ge O O", "tags": "000101101000011110101101111000110100010111000001100111101000011001010111222211211122221111112221221122221111221112222112212122111112211121222211111111111111111111", "positions_angstrom": [[9.705, 2.914, 5.464], [5.353, 4.503, 6.875], [2.316, 9.972, 5.988], [6.285, 3.67, 10.752], [0.91, 6.389, 7.804], [9.71, 7.924, 13.45], [3.142, 0.917, 14.27], [0.956, 6.766, 6.205], [1.539, 7.206, 11.841], [6.154, 0.969, 8.07], [7.594, 1.298, 5.902], [10.492, 2.656, 8.614], [0.578, 3.699, 7.519], [7.813, 8.789, 10.372], [5.024, 2.613, 11.152], [1.471, 7.243, 10.224], [2.137, 10.073, 10.26], [9.18, 1.547, 6.24], [5.284, 9.998, 10.149], [6.654, 5.392, 6.495], [0.924, 1.013, 11.895], [2.01, 10.255, 11.841], [1.204, 1.643, 8.992], [8.817, 0.554, 14.327], [9.625, 9.049, 12.279], [5.428, 1.661, 12.317], [1.376, 3.658, 11.938], [7.882, 5.614, 7.501], [3.874, 9.891, 6.525], [2.011, 6.292, 8.99], [0.313, 6.805, 12.858], [6.507, 6.286, 10.214], [5.508, 2.968, 6.358], [1.928, 8.704, 12.379], [10.183, 0.298, 5.891], [0.75, 9.684, 6.454], [4.953, 0.424, 5.822], [7.91, 7.214, 9.812], [9.308, 1.839, 7.839], [2.592, 4.564, 11.293], [9.938, 10.422, 10.064], [3.931, 3.784, 11.57], [0.666, 5.363, 5.382], [6.073, 1.426, 6.504], [3.725, 6.947, 6.687], [9.153, 5.271, 6.656], [5.13, 4.514, 8.496], [2.254, 4.855, 9.727], [0.318, 2.483, 11.549], [10.303, 4.247, 6.197], [4.221, 5.457, 6.23], [10.072, 3.013, 10.174], [0.902, 0.088, 9.361], [8.115, 0.604, 11.839], [6.316, 4.768, 9.574], [3.804, 10.355, 8.089], [9.707, 2.591, 12.722], [2.442, 7.147, 5.751], [4.506, 8.368, 6.45], [0.769, 9.697, 8.087], [0.193, 8.203, 5.988], [8.858, 9.826, 11.089], [4.4, 0.111, 14.937], [7.91, 7.113, 8.151], [4.909, 0.551, 9.039], [1.64, 0.58, 14.818], [7.689, 4.542, 8.722], [4.431, 1.951, 9.778], [3.37, 6.848, 8.284], [3.2, 0.336, 12.732], [9.105, 6.502, 10.537], [8.408, 1.605, 13.159], [1.144, 6.001, 24.07], [1.135, 1.999, 22.502], [1.144, 4.524, 22.687], [4.642, 0.747, 24.083], [9.921, 3.267, 20.924], [2.929, 9.463, 18.958], [2.893, 4.851, 24.503], [0.966, 2.039, 20.305], [4.595, 5.709, 18.729], [9.607, 0.812, 20.123], [6.391, 3.41, 22.976], [6.394, -0.401, 24.509], [1.14, 0.744, 24.082], [8.14, 9.778, 22.688], [3.081, 9.292, 16.968], [6.356, 5.98, 20.634], [0.907, 3.04, 18.58], [2.624, 4.76, 16.849], [6.376, 4.714, 18.751], [4.808, 2.083, 20.295], [8.142, 6.0, 24.073], [4.638, 7.248, 22.495], [1.142, 9.779, 22.681], [7.921, 7.289, 20.305], [2.89, 2.041, 24.457], [8.137, 2.001, 22.497], [1.208, 8.275, 18.828], [10.097, 9.601, 19.162], [6.394, 7.29, 24.45], [8.141, 0.749, 24.081], [4.643, 9.775, 22.694], [2.892, 3.409, 22.981], [4.712, 3.166, 18.685], [1.438, 0.256, 19.496], [4.276, 0.316, 19.588], [10.153, 2.025, 16.374], [6.391, 8.662, 22.978], [9.891, 8.665, 22.967], [6.171, 9.761, 19.09], [2.857, 4.522, 18.708], [8.068, 8.936, 19.013], [4.642, 5.995, 24.078], [2.885, 7.293, 24.448], [9.884, 2.045, 24.459], [8.137, 7.25, 22.488], [1.338, 6.957, 20.395], [2.892, 8.39, 20.8], [9.893, 4.855, 24.501], [4.641, 4.524, 22.688], [6.669, 0.982, 19.951], [9.892, 7.296, 24.438], [4.636, 6.941, 20.388], [4.638, 1.996, 22.498], [2.89, 8.661, 22.973], [2.983, 5.789, 20.668], [2.841, 2.882, 20.657], [9.913, 8.077, 20.731], [7.957, 6.126, 18.739], [10.329, 0.144, 15.513], [9.893, -0.399, 24.498], [6.392, 4.849, 24.501], [1.138, 5.658, 18.973], [4.703, 8.332, 18.875], [8.219, 2.261, 20.331], [2.887, -0.402, 24.502], [6.318, 8.533, 20.858], [8.141, 4.528, 22.685], [1.144, 7.25, 22.484], [6.389, 2.041, 24.452], [9.89, 3.412, 22.982], [6.459, 3.336, 20.773], [10.033, 9.763, 17.249], [9.936, 3.373, 17.509], [7.493, 6.91, 16.184], [5.782, 2.562, 15.552], [5.697, 9.652, 12.398], [10.022, 4.803, 16.553], [1.173, 6.937, 16.594], [8.286, 4.949, 12.272], [2.602, 5.976, 12.135], [8.368, 7.114, 13.751], [7.447, 2.735, 13.694], [5.293, 7.96, 15.401], [8.45, 3.138, 18.526], [10.316, 8.63, 14.788], [1.324, 3.667, 14.831], [3.422, 2.459, 14.495], [4.664, 9.338, 16.155], [6.505, 4.663, 16.858], [5.891, -0.329, 17.162]]}, "run_times": ["melt and quench of 2 cells with the learned potential PET-MAD, 64 runs (162 atoms): 2,371 to 5,927 s each on 4 vCPUs (AMD EPYC, Intel Xeon).", "r²SCAN relaxation, 126 runs (162 atoms): 121 to 983 s each on 16 vCPUs (AMD EPYC, Intel Xeon).", "HSE06 single point, 4 runs (162 atoms): 377 to 1,024 s each on 16 vCPUs (AMD EPYC, Intel Xeon).", "r²SCAN relaxation (162 atoms): 635 s on 16 vCPUs (AMD EPYC)."]}